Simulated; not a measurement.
{"formula": "Ta3Pd3Te14", "space_group": "P2_1/m", "property": "electric field gradients and quadrupole couplings", "method": {"name": "r²SCAN+rVV10", "program": "our DFT code", "known_error": "In our tests on 74 crystals, 83 quadrupole couplings of various elements lay typically 10% from the measured ones, and within 25% four times in five, though small ones can be far off."}, "notes": ["The gradients are for atoms at rest. Vzz is the tensor's principal value of largest size. A coupling is the size of eQVzz/h, for the isotope's tabulated quadrupole moment Q (Stone, IAEA, INDC(NDS)-0833, 2021). A site's number counts its element's sites in the structure's order.", "Spin–orbit coupling is left out, which can move the gradients at and beside Ta and Te. In our tests it moved some heavy elements' by next to nothing, and Bi's in Bi₂Se₃ by over half."], "caution": "Some of these results are doubtful; see the notes after them.", "values": {"sites": {"Pd1": {"Vzz_1e21_V_per_m2": 2.19, "asymmetry": 0.02, "Vzz_axis": "at 57° to its shortest bond (to Te)", "isotope": "105Pd", "quadrupole_coupling_size_MHz": 34.9, "highest_NQR_line_MHz": 10.5}, "Pd2": {"Vzz_1e21_V_per_m2": 2.71, "asymmetry": 0.12, "Vzz_axis": "at 79° to its shortest bond (to Te)", "isotope": "105Pd", "quadrupole_coupling_size_MHz": 43.3, "highest_NQR_line_MHz": 13.0}, "Pd3": {"Vzz_1e21_V_per_m2": 2.3, "asymmetry": 0.08, "Vzz_axis": "at 45° to its shortest bond (to Te)", "isotope": "105Pd", "quadrupole_coupling_size_MHz": 36.6, "highest_NQR_line_MHz": 11.0}, "Ta1": {"Vzz_1e21_V_per_m2": -17.9, "asymmetry": 0.44, "isotope": "181Ta", "quadrupole_coupling_size_MHz": 1375, "highest_NQR_line_MHz": 289}, "Ta2": {"Vzz_1e21_V_per_m2": -10.8, "asymmetry": 0.22, "isotope": "181Ta", "quadrupole_coupling_size_MHz": 827, "highest_NQR_line_MHz": 176}, "Ta3": {"Vzz_1e21_V_per_m2": -12.9, "asymmetry": 0.16, "isotope": "181Ta", "quadrupole_coupling_size_MHz": 992, "highest_NQR_line_MHz": 212}, "Te1": {"Vzz_1e21_V_per_m2": 38.1, "asymmetry": 0.17}, "Te2": {"Vzz_1e21_V_per_m2": 24.8, "asymmetry": 0.4}, "Te3": {"Vzz_1e21_V_per_m2": -30.7, "asymmetry": 0.07}, "Te4": {"Vzz_1e21_V_per_m2": -13.5, "asymmetry": 0.45}, "Te5": {"Vzz_1e21_V_per_m2": 23.1, "asymmetry": 0.31}, "Te6": {"Vzz_1e21_V_per_m2": -21.1, "asymmetry": 0.69}, "Te7": {"Vzz_1e21_V_per_m2": -30.4, "asymmetry": 0.41}, "Te8": {"Vzz_1e21_V_per_m2": -18.0, "asymmetry": 0.48}, "Te9": {"Vzz_1e21_V_per_m2": 30.9, "asymmetry": 0.22}, "Te10": {"Vzz_1e21_V_per_m2": -25.8, "asymmetry": 0.11}, "Te11": {"Vzz_1e21_V_per_m2": -18.0, "asymmetry": 0.43}, "Te12": {"Vzz_1e21_V_per_m2": 21.5, "asymmetry": 0.28}, "Te13": {"Vzz_1e21_V_per_m2": 20.2, "asymmetry": 0.8}, "Te14": {"Vzz_1e21_V_per_m2": -35.4, "asymmetry": 0.5}}}, "structure": {"cell": {"a": 14.416, "b": 3.777, "c": 20.823, "beta": 105.16}, "sites": [["Pd", "2e", 0.0184, 0.25, 0.2737], ["Pd", "2e", 0.3705, 0.25, 0.6337], ["Pd", "2e", 0.7489, 0.25, 0.9792], ["Ta", "2e", 0.0789, 0.25, 0.8465], ["Ta", "2e", 0.446, 0.25, 0.1914], ["Ta", "2e", 0.8016, 0.25, 0.5435], ["Te", "2e", 0.0466, 0.25, 0.413], ["Te", "2e", 0.0598, 0.25, 0.1519], ["Te", "2e", 0.1202, 0.25, 0.7299], ["Te", "2e", 0.1129, 0.25, 0.9907], ["Te", "2e", 0.1838, 0.25, 0.5557], ["Te", "2e", 0.3138, 0.25, 0.4093], ["Te", "2e", 0.3895, 0.25, 0.0468], ["Te", "2e", 0.4435, 0.25, 0.8596], ["Te", "2e", 0.5553, 0.25, 0.7061], ["Te", "2e", 0.6082, 0.25, 0.4537], ["Te", "2e", 0.6435, 0.25, 0.2776], ["Te", "2e", 0.7076, 0.25, 0.8439], ["Te", "2e", 0.7722, 0.25, 0.1115], ["Te", "2e", 0.841, 0.25, 0.6872]], "relaxed_in": "r²SCAN+rVV10", "starting_structure": "a calculated one from the Materials Project"}, "ground_state": {"method": "r²SCAN+rVV10", "program": "our DFT code", "energy_above_hull_meV_per_atom": 4, "magnetic_order": "none"}, "notes_on_the_results": {"notes": ["By Löwdin's projections, Pd1's d orbitals hold 9.20 electrons, and dxy + dx²−y² − (dxz + dyz)/2 − dz² is +0.01, with z along the axis of Vzz; Pd2's d orbitals hold 9.19 electrons, and dxy + dx²−y² − (dxz + dyz)/2 − dz² is −0.05, with z along the axis of Vzz; Pd3's d orbitals hold 9.18 electrons, and dxy + dx²−y² − (dxz + dyz)/2 − dz² is −0.02, with z along the axis of Vzz. These counts move charge from anions to cations, so they compare only between sites with like neighbours, and to about 0.03 electron. A positive imbalance makes Vzz more positive, but uneven p orbitals, which aren't counted, often outweigh it.", "The gradient at Pd1, Pd2 and Pd3 is what is left of large parts that cancel. In our repeats of gradients over 0.3 × 10²¹ V/m² that passed our other checks, our DFT code's and VASP's sizes differed by over a quarter at 3 of 36 sites of Pd and 12 of 55 of Pt.", "At Ta1, Ta2, Ta3, Te1, Te2, Te3, Te4, Te5, Te6, Te7, Te8, Te9, Te10, Te11, Te12, Te13 and Te14, a coarser mesh of k-points may change the gradient by up to a quarter, or by 0.04 × 10²¹ V/m² where it is small."]}, "run_times": {"this_property": ["Our DFT code, r²SCAN+rVV10 single point with electric field gradients, 2 runs (40 atoms): 60 s (48 k-points) and 1.7 min (96 k-points) on 16 vCPUs (AMD EPYC).", "Our DFT code, r²SCAN+rVV10 single point (40 atoms, 84 k-points): 2.1 min on 16 vCPUs (AMD EPYC).", "Together these used 76 vCPU-minutes."]}}